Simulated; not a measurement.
{"material": "amorphous SiO₂/largely crystalline HfO₂ with an oxide layer of 75% Ga and 25% Nd", "family": "dipole layers between amorphous silica and largely crystalline hafnia", "design": {"dopant": "Ga", "codopant": "Nd", "share": 25}, "added_cations_1e14_per_cm2": {"Ga": 5.44, "Nd": 1.81}, "method": "Learned potentials made this structure. NEP89 quenched the two films, and PET-MAD relaxed them, and then, with every mass set to 25 u, melted the middle of the stack at 5000 K, held it at 3200 K for 4.5 ps, cooled it to 1400 K in 9 ps and then to 100 K, and relaxed it. r²SCAN in our DFT code at 500 eV (PAW, Γ point, dipole correction) then relaxed it for up to 12 steps, towards 0.12 eV/Å. Atoms tagged 0 stayed where the potentials put them, and those tagged 2 moved as one body. The undoped stacks' and crystalline oxides' values were calculated beforehand in our DFT code, with the same PAW files. A threshold shift is the vacuum step of a blank, which is the same stack with a layer of HfO₂, less this stack's. The learned potential is poor for open 4f shells, so it melted La in place of Nd, and only the DFT relaxation tells the two apart. There Nd is trivalent, with its 4f electrons held in the core, so their levels are left out of the gap.", "check_against_measurements": "This method missed its check: for six elements, differences between mean shifts were 0.32 V off, where 0.25 was allowed and predicting no change gives 0.44. That supports a large change's direction, and not its size. The other quantities are unchecked. No measured shift was compared for Ga. No measured shift was compared for Nd.", "limits": "There is no silicon channel, gate metal or fixed charge, and the layer was put at the interface by hand. The potentials have no explicit long-range electrostatics. PET-MAD's energies favour large dipoles more than r²SCAN's do, so it probably exaggerates differences between layers. The slab's free faces can set its gap. The melt's height is fixed by an assumed volume for each oxide, which the added thickness mostly repeats.", "note": "This is one small glass. Its step scatters from glass to glass by 0.6 to 1.2 V, depending on the layer, so only the mean of many is a prediction. A state's shares are as our DFT code divides it among the atoms, and another division would give other shares.", "caution": "Some of these results are doubtful; see the notes after them.", "zero_of_the_shifts": "The blank only adds HfO₂ to HfO₂, which should shift nothing, yet its vacuum step lies 0.26 ± 0.05 V from that of the stack with no layer, for an unknown cause. So the zero of these shifts is unsure by about that much, and those from the blank were mostly more negative than the measured ones. This layer's mean shift is negative from the blank and positive from the stack with no layer, so the calculation doesn't show which way it moves a threshold.", "threshold_shift_of_all_cells_V": {"mean": -0.177, "standard_error": 0.075, "cells": 128, "mean_from_the_stack_with_no_layer": 0.088}, "r2SCAN": {"vacuum_step_hafnia_less_silica_eV": -2.162, "slab_gap_eV": 3.117, "highest_filled_state_shares": {"Si": 0.03, "O": 0.94, "Hf": 0.01, "Ga": 0.01, "Nd": 0.01}, "lowest_empty_state_shares": {"Si": 0.01, "O": 0.41, "Hf": 0.46, "Ga": 0.1, "Nd": 0.01}, "threshold_shift_V": 0.921, "largest_force_left_eV_per_angstrom": 0.056, "dopants": {"Ga": {"effective_coordination_number": 3.9, "oxygen_bond_angstrom": 1.843, "share_of_its_oxygens_on_Si": 0.48, "share_of_its_oxygens_on_Hf": 0.52}, "Nd": {"effective_coordination_number": 4.63, "oxygen_bond_angstrom": 2.394, "share_of_its_oxygens_on_Si": 0.77, "share_of_its_oxygens_on_Hf": 0.38}}, "Si_O_Si_bridges": 39, "oxygens_on_one_Si": 19, "O_O_bonds": 0}, "structure_from_the_learned_potentials": {"cell_angstrom": [10.5, 10.5, 29.0], "elements": "Si Si O O O O Si Si O Si Si Si O O Si O O O O O Si Si Si O Si Si O O Si Si O Si O O O O O Si Si O O O O O O O O O O O Si O Si O O O Si O O O Si O O O O O O O O Si Si O O O O O Hf Hf Hf O O O Hf O O O O O Hf O Hf O Hf O O O O Hf O O Hf O Hf Hf Hf O O Hf Hf O Hf O O O O O Hf O O O O O Hf Hf Hf O Hf O Hf O O O O O O Hf O O O O O Hf O Hf O Ga O Ga Nd O Ga Ga O Nd Ga O O O O Ga O O O O", "tags": "11101110100010000010101010011111000100001110011001001010010111100110010111211111121212222121212112221222111211222212111221212112221111222222112111111111111111111111", "positions_angstrom": [[7.67, 8.028, 11.922], [8.005, 1.112, 9.292], [1.829, 5.647, 9.638], [2.651, 1.291, 7.341], [1.383, 7.852, 14.773], [3.82, 9.597, 13.985], [1.568, 6.298, 15.06], [8.625, 1.405, 6.232], [3.941, 6.733, 13.355], [2.862, 2.906, 7.272], [1.826, 6.92, 8.624], [10.411, 3.842, 6.182], [1.742, 5.386, 13.65], [6.499, 3.457, 7.505], [7.624, 4.631, 7.549], [4.256, 3.054, 6.35], [7.015, 5.874, 6.725], [8.949, 10.359, 5.809], [0.822, 0.31, 17.895], [7.37, 8.236, 5.683], [9.381, 1.824, 11.692], [3.783, 0.12, 7.379], [2.552, 4.272, 10.098], [3.461, 9.398, 6.348], [7.409, 5.862, 18.62], [7.291, 8.768, 8.89], [8.755, 1.414, 7.875], [3.974, 4.275, 14.054], [7.32, 1.825, 14.222], [7.776, 3.83, 10.338], [6.13, 2.59, 13.516], [3.304, 5.282, 13.005], [2.096, 7.242, 5.478], [6.136, 8.044, 8.0], [7.091, 1.838, 5.746], [8.572, 1.673, 13.121], [9.135, 4.276, 7.095], [0.604, 6.722, 5.966], [6.324, 7.329, 6.536], [3.176, 3.6, 8.73], [3.704, 8.688, 11.11], [6.274, 8.36, 12.752], [7.16, 2.41, 9.791], [7.843, 4.937, 9.113], [9.776, 2.42, 5.6], [7.516, 8.123, 10.324], [1.695, 8.35, 9.436], [1.421, 3.504, 6.765], [3.222, 7.095, 7.801], [9.207, 3.3, 10.987], [3.409, 7.758, 6.323], [8.639, 8.682, 7.93], [7.584, 5.18, 12.892], [4.869, 7.239, 5.814], [2.722, 5.924, 16.17], [10.0, 7.893, 5.701], [8.78, 8.806, 6.282], [8.624, 9.028, 12.766], [7.026, 10.352, 9.138], [6.953, 4.42, 11.573], [1.916, 1.662, 11.55], [8.858, 4.421, 13.554], [1.711, 2.993, 10.62], [5.224, 0.85, 7.154], [3.758, 9.966, 8.84], [0.406, 1.696, 12.272], [3.374, 4.781, 11.447], [0.204, 5.249, 5.345], [0.657, 6.54, 7.583], [2.792, 9.443, 10.049], [5.748, 2.313, 6.633], [9.051, 0.767, 10.512], [6.168, 4.871, 17.916], [9.012, 2.85, 19.102], [7.955, 2.447, 23.65], [1.004, 2.325, 19.858], [10.058, 4.485, 19.495], [5.022, 4.232, 19.454], [5.071, 7.665, 19.498], [3.842, 7.622, 17.93], [3.306, 1.046, 18.586], [2.705, 5.951, 23.643], [10.281, 7.754, 19.499], [10.397, 2.449, 23.592], [3.408, 3.807, 18.313], [7.957, 5.945, 23.644], [2.698, 9.45, 23.647], [10.351, 7.702, 21.636], [9.102, 7.698, 23.222], [4.207, 1.646, 15.431], [6.515, 9.446, 22.122], [1.32, 7.685, 18.138], [9.102, 0.696, 23.224], [0.962, 4.371, 18.069], [7.628, 4.193, 21.833], [5.91, 8.552, 15.526], [8.993, 9.39, 19.668], [3.849, 0.698, 23.222], [5.101, 0.696, 21.638], [7.63, 0.694, 21.836], [4.897, 10.348, 15.752], [5.102, 7.696, 21.635], [3.849, 7.699, 23.219], [3.851, 4.198, 23.224], [10.06, 0.635, 19.532], [6.387, 9.418, 19.911], [0.922, 0.311, 14.8], [1.265, 5.951, 22.116], [7.781, 9.327, 17.996], [6.382, 5.862, 20.04], [6.515, 5.945, 22.121], [7.629, 7.698, 21.834], [5.101, 4.197, 21.639], [10.352, 0.698, 21.636], [1.008, 9.496, 19.998], [10.398, 5.95, 23.589], [2.448, 5.947, 18.25], [5.892, 10.44, 17.617], [8.577, 0.738, 18.092], [2.379, 7.702, 21.828], [2.38, 0.701, 21.831], [3.868, 9.354, 19.79], [6.514, 2.444, 22.122], [7.694, 8.954, 14.557], [1.262, 9.451, 22.117], [0.025, 2.301, 16.62], [5.092, 0.537, 19.441], [10.393, 9.451, 23.592], [1.266, 2.45, 22.119], [2.704, 2.45, 23.648], [5.864, 2.401, 19.872], [9.29, 7.852, 17.712], [1.001, 6.013, 19.994], [8.081, 2.478, 15.555], [5.14, 9.446, 23.59], [9.102, 4.195, 23.22], [5.146, 2.446, 23.596], [5.148, 5.95, 23.595], [7.95, 9.447, 23.655], [2.38, 4.2, 21.833], [3.838, 5.93, 19.748], [1.882, 2.448, 18.08], [10.352, 4.196, 21.634], [2.484, 9.375, 18.338], [0.174, 5.636, 15.619], [4.426, 8.399, 12.709], [6.451, 5.435, 13.973], [2.151, 9.49, 14.787], [5.377, 6.238, 15.602], [3.026, 1.9, 12.666], [8.7, 2.473, 17.293], [4.33, 2.508, 13.841], [8.085, 7.155, 15.275], [0.002, 3.395, 14.336], [10.351, 0.354, 16.226], [6.725, 0.357, 14.65], [6.791, 7.382, 18.173], [2.06, 0.273, 10.708], [8.818, 6.112, 19.708], [9.267, 6.485, 16.414], [3.046, 9.737, 16.462], [8.811, 9.814, 16.058], [8.601, 5.138, 17.575], [8.175, 6.538, 12.222]]}, "structure_after_r2SCAN": {"cell_angstrom": [10.5, 10.5, 29.0], "elements": "Si Si O O O O Si Si O Si Si Si O O Si O O O O O Si Si Si O Si Si O O Si Si O Si O O O O O Si Si O O O O O O O O O O O Si O Si O O O Si O O O Si O O O O O O O O Si Si O O O O O Hf Hf Hf O O O Hf O O O O O Hf O Hf O Hf O O O O Hf O O Hf O Hf Hf Hf O O Hf Hf O Hf O O O O O Hf O O O O O Hf Hf Hf O Hf O Hf O O O O O O Hf O O O O O Hf O Hf O Ga O Ga Nd O Ga Ga O Nd Ga O O O O Ga O O O O", "tags": "11101110100010000010101010011111000100001110011001001010010111100110010111211111121212222121212112221222111211222212111221212112221111222222112111111111111111111111", "positions_angstrom": [[7.671, 7.878, 11.835], [8.007, 1.1, 9.272], [1.844, 5.657, 9.654], [2.651, 1.291, 7.341], [1.3, 7.631, 14.612], [3.75, 9.488, 13.782], [1.492, 6.079, 14.887], [8.625, 1.405, 6.232], [3.835, 6.617, 13.315], [2.862, 2.906, 7.272], [1.826, 6.92, 8.624], [10.411, 3.842, 6.182], [1.682, 5.158, 13.497], [6.499, 3.457, 7.505], [7.624, 4.631, 7.549], [4.256, 3.054, 6.35], [7.015, 5.874, 6.725], [8.949, 10.359, 5.809], [0.753, 0.02, 17.652], [7.37, 8.236, 5.683], [9.345, 1.79, 11.646], [3.783, 0.12, 7.379], [2.526, 4.248, 10.074], [3.461, 9.398, 6.348], [7.364, 5.566, 18.366], [7.291, 8.768, 8.89], [8.755, 1.414, 7.875], [3.944, 4.168, 14.04], [7.226, 1.666, 14.103], [7.748, 3.803, 10.304], [6.042, 2.42, 13.382], [3.283, 5.134, 12.944], [2.096, 7.242, 5.478], [6.136, 8.044, 8.0], [7.091, 1.838, 5.746], [8.53, 1.565, 13.061], [9.135, 4.276, 7.095], [0.604, 6.722, 5.966], [6.324, 7.329, 6.536], [3.176, 3.6, 8.73], [3.636, 8.589, 11.031], [6.24, 8.2, 12.606], [7.147, 2.382, 9.761], [7.843, 4.937, 9.113], [9.776, 2.42, 5.6], [7.545, 8.028, 10.258], [1.642, 8.367, 9.378], [1.421, 3.504, 6.765], [3.222, 7.095, 7.801], [9.173, 3.275, 10.973], [3.409, 7.758, 6.323], [8.639, 8.682, 7.93], [7.496, 5.08, 12.842], [4.869, 7.239, 5.814], [2.648, 5.684, 15.983], [10.0, 7.893, 5.701], [8.78, 8.806, 6.282], [8.588, 8.887, 12.699], [7.026, 10.352, 9.138], [6.868, 4.332, 11.518], [1.863, 1.645, 11.495], [8.705, 4.292, 13.561], [1.647, 2.979, 10.57], [5.224, 0.85, 7.154], [3.758, 9.966, 8.84], [0.364, 1.703, 12.247], [3.414, 4.673, 11.394], [0.204, 5.249, 5.345], [0.657, 6.54, 7.583], [2.753, 9.426, 10.007], [5.748, 2.313, 6.633], [9.069, 0.736, 10.466], [6.086, 4.615, 17.643], [8.981, 2.555, 18.924], [7.934, 2.123, 23.395], [0.99, 2.011, 19.606], [10.029, 4.19, 19.24], [4.992, 3.916, 19.188], [5.036, 7.353, 19.248], [3.817, 7.308, 17.687], [3.255, 0.728, 18.374], [2.684, 5.628, 23.389], [10.242, 7.463, 19.251], [10.376, 2.126, 23.338], [3.358, 3.494, 18.099], [7.936, 5.622, 23.39], [2.678, 9.127, 23.393], [10.33, 7.379, 21.381], [9.081, 7.375, 22.968], [4.078, 1.496, 15.369], [6.494, 9.123, 21.868], [1.287, 7.37, 17.916], [9.082, 0.372, 22.97], [0.922, 4.053, 17.808], [7.607, 3.87, 21.578], [5.743, 8.343, 15.31], [8.97, 9.093, 19.451], [3.828, 0.374, 22.968], [5.08, 0.373, 21.383], [7.609, 0.371, 21.582], [4.796, 10.17, 15.555], [5.08, 7.372, 21.381], [3.828, 7.376, 22.965], [3.83, 3.875, 22.97], [10.012, 0.354, 19.298], [6.36, 9.108, 19.672], [0.86, 0.07, 14.561], [1.244, 5.628, 21.862], [7.733, 9.047, 17.803], [6.371, 5.521, 19.792], [6.494, 5.622, 21.867], [7.608, 7.374, 21.58], [5.08, 3.873, 21.385], [10.331, 0.374, 21.382], [0.984, 9.19, 19.753], [10.377, 5.627, 23.335], [2.4, 5.62, 18.047], [5.836, 10.155, 17.402], [8.465, 0.466, 17.951], [2.358, 7.378, 21.574], [2.359, 0.377, 21.576], [3.843, 9.032, 19.551], [6.493, 2.12, 21.868], [7.562, 8.765, 14.415], [1.242, 9.128, 21.863], [-0.087, 2.021, 16.382], [5.045, 0.232, 19.197], [10.372, 9.128, 23.337], [1.245, 2.126, 21.865], [2.683, 2.127, 23.394], [5.836, 2.091, 19.622], [9.246, 7.579, 17.489], [0.977, 5.689, 19.749], [7.891, 2.304, 15.469], [5.119, 9.123, 23.336], [9.081, 3.872, 22.965], [5.125, 2.123, 23.342], [5.127, 5.627, 23.341], [7.929, 9.123, 23.401], [2.359, 3.876, 21.578], [3.82, 5.618, 19.516], [1.853, 2.126, 17.819], [10.331, 3.872, 21.38], [2.44, 9.062, 18.112], [0.11, 5.397, 15.447], [4.4, 8.229, 12.59], [6.315, 5.379, 13.836], [2.089, 9.26, 14.559], [5.213, 6.084, 15.503], [2.962, 1.869, 12.613], [8.601, 2.176, 17.127], [4.269, 2.394, 13.793], [7.957, 6.988, 15.16], [-0.106, 3.25, 14.239], [10.292, 0.093, 15.976], [6.625, 0.181, 14.491], [6.74, 7.086, 17.937], [2.012, 0.249, 10.673], [8.787, 5.817, 19.457], [9.168, 6.224, 16.183], [2.972, 9.469, 16.249], [8.729, 9.607, 15.894], [8.54, 4.834, 17.338], [8.173, 6.394, 12.148]]}, "notes_on_the_results": {"known_limit": "Where our DFT code holds a lanthanide's 4f shell in the core, it uses pslibrary's PAW files with an added f projector. That projector was set by agreement with VASP, so a repeat in VASP isn't wholly independent. "}, "run_times": ["melt and quench of 2 cells with the learned potential PET-MAD, 64 runs (164 atoms): 2,640 to 5,559 s each on 4 vCPUs (AMD EPYC, Intel Xeon).", "r²SCAN relaxation in our DFT code, 128 runs (164 atoms): 117 to 1,167 s each on 16 vCPUs (AMD EPYC, Intel Xeon).", "HSE06 single point in our DFT code, 4 runs (164 atoms): 481 to 775 s each on 16 vCPUs (AMD EPYC, Intel Xeon)."]}